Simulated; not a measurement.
{"conductor": "Ta2Si (CuAl2 type)", "space_group": "I4/mcm (140)", "shape": "a free-standing (101) film with both faces ending in Ta that, as cut, lies 0.34 Å above the next layer, of Si", "atoms_in_the_bare_cut's_repeat": "Ta18Si9", "nominal_thickness_nm_at_r²SCAN's_lattice": 1.76, "series": ["The (101) films of Ta2Si (CuAl2 type) with both faces ending in Ta that, as cut, lies 0.34 Å above the next layer, of Si", "Conductors' bare films of about 1.8 nm in thickness"], "about": "The ballistic conductance counts the channels that are open along the current, with the atoms at rest. It's the most that this perfect periodic structure could pass, with ideal contacts, and isn't a resistivity: a real line conducts far less once it's longer than a mean free path, and roughness can scatter its surface's states most.", "method": "Plane-wave PAW DFT in VASP, in r²SCAN, PBEsol, RPBE and PBEsol+SOC, at 450 eV, with the datasets Si and Ta_pv, about 15 Å of vacuum and no dipole correction. The structure is r²SCAN's, and in PBEsol and RPBE it's scaled evenly to that method's own bulk volume, without being relaxed again. PBEsol+SOC adds spin–orbit coupling to PBEsol's converged potential, without further self-consistency. The self-consistent run, which gives the work function, has a Gaussian smearing of 0.06 eV, and k-points that span 60 Å or more. In its fixed potential we took the bands and their slopes at 96 k-points in r²SCAN. Our own script then continued each level linearly across its cell of that mesh, found the chemical potential at 300 K, and averaged the number of open channels over the electrons' energies. The bulk's values are calculated likewise, along the same direction. The nominal thickness is that of a layer that holds the conductor's atoms at the bulk's mean volume for an atom. The excess energy is at 0 K, over as much of the bulk crystal as its atoms make. 1 fΩ m² is 10⁻¹⁵ Ω m², and one quantum is 77.5 µS.", "structure_found_by": "It's a flat cut through the crystal. It keeps r²SCAN's bulk lattice along its plane, in the shortest repeat. PBEsol relaxed all its atoms, both as cut and from a shaken start with no symmetry. The shaken one ended no lower, to within 8 meV, so r²SCAN then relaxed the other. Longer repeats and other packings weren't searched, so it needn't be the lowest form, and a real film might reconstruct or break up. r²SCAN's relaxation has 0.1 eV of smearing, and k-points that span 40 Å or more. With those it also tried a start with parallel moments and one with mixed signs. No moment of 0.1 μB stayed that lowers the cell by 3 meV, so the final runs start with no spin.", "tests": "Our sums gave free electrons' exact conductance within 1% in one, two and three dimensions, but they can miscount at a node or a small gap, usually upwards, unless the mesh there is very fine. Several metals' bulk conductances are within about 1% of those that a second code, our DFT code, gave by another method, and CoSi's and CuAl2's within 3%. A finer mesh moved most tested bulks' by at most about 1%. In seven films, of Cu, Ru, Mo, NiAl, MoP, CoSi and NbAs, a cutoff of 600 eV, 5 Å more vacuum, denser k-points or a finer mesh for the bands moved r²SCAN's conductance by at most 1.1%, its excess energy by 0.4% and its work function by 0.03 eV (0.7%). ", "lab_check": "The conductance hasn't been checked against measurements. The work functions missed our check, on 24 clean faces of ten elements, in films of 1.5 nm or more, against Derry, Kern and Worth's recommended values (as arXiv:1902.07811 quotes them). On average r²SCAN's were 0.28 eV (5.9%) off, PBEsol's 0.20 eV (4.2%) and RPBE's 0.41 eV (8.7%), mostly too low, where our mark was 5%. Their changes between faces were 38 to 43% off, against a mark of 35%, though about 89% had the right sign.", "results": {"r²SCAN": {"ballistic_conductance_along": {"[1-1-1]": {"in_quanta_of_2e2_over_h_per_nm_of_width": 5.93, "per_area_of_the_cross_section_per_fOhm_m2": 0.261, "the_bulk's_per_fOhm_m2": 0.457, "over_the_bulk's": 0.571, "quanta_with_the_chemical_potential_shifted_by_eV": {"-0.2": 5.79, "-0.1": 5.26, "+0.1": 5.37, "+0.2": 6.59}, "conductivity_over_the_bulk's_if_all_states_had_one_lifetime": 0.253}, "[010]": {"in_quanta_of_2e2_over_h_per_nm_of_width": 4.71, "per_area_of_the_cross_section_per_fOhm_m2": 0.207, "the_bulk's_per_fOhm_m2": 0.412, "over_the_bulk's": 0.503, "quanta_with_the_chemical_potential_shifted_by_eV": {"-0.2": 5.02, "-0.1": 4.71, "+0.1": 4.1, "+0.2": 4.74}, "conductivity_over_the_bulk's_if_all_states_had_one_lifetime": 0.186}}, "density_of_states_at_the_chemical_potential_per_eV_and_atom_of_the_conductor": 0.624, "the_bulk's_density_of_states": 0.48, "work_function_eV": 3.99, "excess_energy_eV_per_atom": 0.313, "excess_energy_per_nominal_surface_J_m2": 2.75}, "PBEsol": {"lengths_scaled_by": 0.9956, "ballistic_conductance_along": {"[1-1-1]": {"in_quanta_of_2e2_over_h_per_nm_of_width": 5.74, "per_area_of_the_cross_section_per_fOhm_m2": 0.254, "the_bulk's_per_fOhm_m2": 0.442, "over_the_bulk's": 0.574, "quanta_with_the_chemical_potential_shifted_by_eV": {"-0.2": 5.86, "-0.1": 5.62, "+0.1": 5.67, "+0.2": 6.79}, "conductivity_over_the_bulk's_if_all_states_had_one_lifetime": 0.266}, "[010]": {"in_quanta_of_2e2_over_h_per_nm_of_width": 4.67, "per_area_of_the_cross_section_per_fOhm_m2": 0.207, "the_bulk's_per_fOhm_m2": 0.395, "over_the_bulk's": 0.523, "quanta_with_the_chemical_potential_shifted_by_eV": {"-0.2": 4.84, "-0.1": 4.8, "+0.1": 4.38, "+0.2": 5.08}, "conductivity_over_the_bulk's_if_all_states_had_one_lifetime": 0.201}}, "density_of_states_at_the_chemical_potential_per_eV_and_atom_of_the_conductor": 0.659, "the_bulk's_density_of_states": 0.499, "work_function_eV": 4.09, "excess_energy_eV_per_atom": 0.322, "excess_energy_per_nominal_surface_J_m2": 2.85}, "RPBE": {"lengths_scaled_by": 1.009, "ballistic_conductance_along": {"[1-1-1]": {"in_quanta_of_2e2_over_h_per_nm_of_width": 5.8, "per_area_of_the_cross_section_per_fOhm_m2": 0.253, "the_bulk's_per_fOhm_m2": 0.443, "over_the_bulk's": 0.571, "quanta_with_the_chemical_potential_shifted_by_eV": {"-0.2": 5.75, "-0.1": 5.31, "+0.1": 5.55, "+0.2": 6.61}, "conductivity_over_the_bulk's_if_all_states_had_one_lifetime": 0.259}, "[010]": {"in_quanta_of_2e2_over_h_per_nm_of_width": 4.49, "per_area_of_the_cross_section_per_fOhm_m2": 0.196, "the_bulk's_per_fOhm_m2": 0.401, "over_the_bulk's": 0.489, "quanta_with_the_chemical_potential_shifted_by_eV": {"-0.2": 4.91, "-0.1": 4.67, "+0.1": 4.29, "+0.2": 4.84}, "conductivity_over_the_bulk's_if_all_states_had_one_lifetime": 0.18}}, "density_of_states_at_the_chemical_potential_per_eV_and_atom_of_the_conductor": 0.681, "the_bulk's_density_of_states": 0.529, "work_function_eV": 3.86, "excess_energy_eV_per_atom": 0.279, "excess_energy_per_nominal_surface_J_m2": 2.41}, "PBEsol+SOC": {"lengths_scaled_by": 0.9956, "ballistic_conductance_along": {"[1-1-1]": {"in_quanta_of_2e2_over_h_per_nm_of_width": 4.45, "per_area_of_the_cross_section_per_fOhm_m2": 0.197, "the_bulk's_per_fOhm_m2": 0.295, "over_the_bulk's": 0.668, "quanta_with_the_chemical_potential_shifted_by_eV": {"-0.2": 4.99, "-0.1": 4.94, "+0.1": 4.57, "+0.2": 5.23}, "conductivity_over_the_bulk's_if_all_states_had_one_lifetime": 0.29}, "[010]": {"in_quanta_of_2e2_over_h_per_nm_of_width": 3.54, "per_area_of_the_cross_section_per_fOhm_m2": 0.156, "the_bulk's_per_fOhm_m2": 0.257, "over_the_bulk's": 0.608, "quanta_with_the_chemical_potential_shifted_by_eV": {"-0.2": 4.24, "-0.1": 4.29, "+0.1": 3.72, "+0.2": 3.99}, "conductivity_over_the_bulk's_if_all_states_had_one_lifetime": 0.199}}, "density_of_states_at_the_chemical_potential_per_eV_and_atom_of_the_conductor": 0.559, "the_bulk's_density_of_states": 0.335}}, "agreement_on_the_conductance_per_area": {"[1-1-1]": {"range_across_methods_as_percent_of_their_mean": 27, "it_is": "below the bulk's in every method"}, "[010]": {"range_across_methods_as_percent_of_their_mean": 27, "it_is": "below the bulk's in every method"}}, "inside_the_film": {"about": "In r²SCAN.", "layers": 27, "spacings_of_the_top_layers_in_the_bulk_and_here_A": [[0.338, -0.086], [0.338, 0.609], [1.28, 1.141]]}, "structure_in_r²SCAN": {"repeat_A": [[5.0425, 0.0, 0.0], [1.2677, 4.8805, 0.0]], "currents'_directions": {"[1-1-1]": [1.0, 0.0, 0.0], "[010]": [0.612, -0.791, 0.0]}, "atoms_A": [["Ta", -0.573, -1.756, 7.719], ["Si", 3.157, 2.41, 7.633], ["Ta", 1.831, 0.153, 8.242], ["Ta", 4.433, 0.796, 9.383], ["Si", 3.087, -1.475, 9.805], ["Ta", 1.859, 2.71, 10.101], ["Ta", 1.858, 0.187, 11.411], ["Si", 4.386, -0.503, 11.713], ["Ta", 4.362, 2.105, 12.084], ["Ta", 1.887, 2.742, 13.358], ["Si", 0.605, 0.471, 13.698], ["Ta", 3.132, -0.214, 14.021], ["Ta", 4.396, 2.124, 15.313], ["Si", 1.877, 1.444, 15.65], ["Ta", 0.585, -0.823, 15.987], ["Ta", 3.166, -0.187, 17.279], ["Si", 3.139, 2.431, 17.602], ["Ta", 0.618, 1.761, 17.942], ["Ta", 0.613, -0.796, 19.216], ["Si", 3.131, -1.474, 19.587], ["Ta", 3.099, 1.146, 19.889], ["Ta", 0.656, 1.779, 21.199], ["Si", 4.398, -0.461, 21.495], ["Ta", 1.861, -1.193, 21.917], ["Ta", 3.138, 1.164, 23.058], ["Si", 0.62, 0.448, 23.667], ["Ta", -0.72, -1.87, 23.581]]}, "run_times": ["r²SCAN relaxation of a bulk crystal, in VASP, 2 runs (6 atoms): 117 to 229 s each on 16 vCPUs (AMD EPYC, Intel Xeon).", "r²SCAN bands of a bulk crystal, in VASP (6 atoms): 368 s on 32 vCPUs (Intel Xeon).", "PBEsol relaxation of a bulk crystal, in VASP, 2 runs (6 atoms): 30 to 175 s each on 16 vCPUs (Intel Xeon).", "PBEsol bands of a bulk crystal, in VASP (6 atoms): 208 s on 32 vCPUs (Intel Xeon).", "RPBE relaxation of a bulk crystal, in VASP, 2 runs (6 atoms): 35 to 297 s each on 16 vCPUs (AMD EPYC, Intel Xeon).", "RPBE bands of a bulk crystal, in VASP (6 atoms): 155 s on 32 vCPUs (AMD EPYC).", "PBEsol bands with spin–orbit coupling of a bulk crystal, in VASP (6 atoms): 788 s on 32 vCPUs (Intel Xeon).", "PBEsol relaxation of a film, in VASP, 2 runs (27 atoms): 813 to 1,488 s each on 32 vCPUs (AMD EPYC).", "r²SCAN relaxation of a film, in VASP (27 atoms): 1,061 s on 32 vCPUs (AMD EPYC).", "r²SCAN single point of a film, in VASP, 2 runs (27 atoms): 955 to 3,163 s each on 32 vCPUs (AMD EPYC).", "r²SCAN bands of a film, in VASP (27 atoms): 3,045 s on 32 vCPUs (AMD EPYC).", "r²SCAN single point of a bulk crystal, in VASP (6 atoms): 1,065 s on 16 vCPUs (AMD EPYC).", "PBEsol bands of a film, in VASP (27 atoms): 1,256 s on 32 vCPUs (AMD EPYC).", "PBEsol single point of a bulk crystal, in VASP (6 atoms): 654 s on 16 vCPUs (Intel Xeon).", "RPBE bands of a film, in VASP (27 atoms): 1,423 s on 32 vCPUs (AMD EPYC).", "RPBE single point of a bulk crystal, in VASP (6 atoms): 448 s on 16 vCPUs (AMD EPYC).", "PBEsol bands with spin–orbit coupling of a film, in VASP (27 atoms): 5,207 s on 32 vCPUs (AMD EPYC)."]}